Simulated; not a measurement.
{"formula": "PaPuVO6", "space_group": "P-31c", "property": "relaxed structure and formation energy", "method": {"name": "r²SCAN", "program": "dft", "known_error": "On compounds of Pa to Cm in our tests, with or without rVV10, it missed over 50 measured formation enthalpies by 0.07 to 0.08 eV per atom and 147 volumes by 2.2% on average."}, "notes": ["A learned potential took the relaxation's first steps, and DFT finished it. No distortion of lower symmetry was looked for, except any that an order of spins or orbitals brings, so the crystal may be unstable against one.", "The values with spin–orbit coupling rest on a further run, with no atom moved and the spins started along c. All the others leave it out. With Pa to Cm we haven't tested the coupling's effect on the formation energy against measurement, and it can differ much between functionals and between programs.", "The hull is built from a list of measured and predicted phases of these elements, in the same method. Most of those were relaxed by a learned potential and then loosely by DFT, which in a few left the potential's cell as it was.", "In our tests the cohesive energies of 22 transition metals missed by 0.4 eV per atom on average, and a compound carries its elements' errors in proportion.", "In our tests the cohesive energies of Th to Cm missed by up to 1 eV per atom.", "The density takes Pu's mass number as 244.", "Our list of phases has no other structure of this formula, so none was compared.", "Few compounds of Pa have been made, so a missing competing phase is likelier than usual.", "A partly filled 5f shell has several states in r²SCAN, and a calculation can end in one that is up to 0.1 eV per atom above the lowest, with another gap and another ranking of the magnetic orders.", "The moments on plutonium are the spins alone, without the orbital moment, which opposes the spin and is usually as large or larger. The real moments on plutonium, and their order, may be quite different, or they may vanish.", "Protactinium and plutonium have no stable isotopes, so this crystal is radioactive.", "Its two gaps alone don't show whether spin–orbit coupling has inverted the bands.", "r²SCAN can choose the wrong magnetic order, or give one to a crystal that really has none."], "structure": {"cell": {"a": 5.413, "c": 9.704}, "sites": [["Pa", "2c", "1/3", "2/3", 0.25], ["Pu", "2b", 0, 0, 0], ["V", "2d", "2/3", "1/3", 0.25], ["O", "12i", 0.0259, 0.3572, 0.637]], "relaxed_in": "r²SCAN", "before_relaxation": {"source": "a calculated one from the Alexandria database", "space_group": "P-31c", "cell": {"a": 5.479, "c": 9.627}, "sites": [["Pa", "2c", "1/3", "2/3", 0.25], ["Pu", "2b", 0, 0, 0], ["V", "2d", "2/3", "1/3", 0.25], ["O", "12i", 0.0192, 0.3505, 0.6346]]}}, "values": {"formation_energy_eV_per_atom": -3.316, "energy_above_hull_meV_per_atom": 148, "cohesive_energy_eV_per_atom": 6.8, "band_gap_eV": 0.16, "gap_is_direct": false, "least_direct_gap_eV": 0.23, "density_g_per_cm3": 8.39, "volume_Å3_per_atom": 13.68, "magnetic_order": "ferromagnetic", "kind_of_order_is_decided_in_this_method": true, "net_moment_μB_per_formula_unit": 6.0, "formation_energy_with_spin_orbit_eV_per_atom": -3.341, "band_gap_with_spin_orbit_eV": 0.29, "dimensions_of_bonding": 3, "is_polar": false, "nearest_neighbours_Å": {"V–O": 2.0, "Pa–O": 2.18, "Pu–O": 2.29}, "neighbours": {"Pa": "6 O at 2.18 Å [PaO₆ octahedron, angles 79 to 97°]", "Pu": "6 O at 2.29 Å [PuO₆ octahedron]", "V": "6 O at 2.00 Å [VO₆ octahedron]", "O": "1 V at 2.00 Å, 1 Pa at 2.18 Å and 1 Pu at 2.29 Å"}, "shortest_distances_of_other_pairs_Å": {"Pa–V": 3.13, "Pa–Pu": 3.96, "Pu–V": 3.96}, "lowest_mixture_of_other_formulas": [{"formula": "PaPu2O6", "space_group": "Immm", "share_of_atoms": 0.5, "formation_energy_eV_per_atom": -3.797, "structure_is_from": "Alexandria"}, {"formula": "V5O9", "space_group": "P-1", "share_of_atoms": 0.259, "formation_energy_eV_per_atom": -2.67}, {"formula": "Pa2O5", "space_group": "R-3m", "share_of_atoms": 0.13, "formation_energy_eV_per_atom": -3.848, "structure_is_from": "our own calculations"}, {"formula": "PaVO4", "space_group": "P2/c", "share_of_atoms": 0.111, "formation_energy_eV_per_atom": -3.371, "structure_is_from": "our own calculations"}], "energy_above_that_mixture_meV_per_atom": 148}, "notes_on_the_results": {"notes": ["Through its 6 O, Pa shares edges with 3 V, and corners with 6 Pu. Through its 6 O, Pu shares corners with 6 Pa and 6 V. Through its 6 O, V shares edges with 3 Pa, and corners with 6 Pu.", "The formation energy is relative to tetragonal Pa, distorted δ-Pu (not its usual form, antiferromagnetic in r²SCAN, unlike the real metal), bcc V and O₂ molecules.", "The band gap is indirect, from a point near k = (0.27, 0.03, 0.06) to Γ. Both edges of the gap belong to the majority spin. The least direct gap within one spin lies at a point near k = (0.1, 0, 0). r²SCAN puts the filled 5f levels of plutonium too high and the empty ones too low, so the real gap may be much wider than r²SCAN's, as it was by 1.5 to 2 eV in our tests of three dioxides. Here k is in the reciprocal axes of the conventional cell."]}, "run_times": {"relaxation_and_ground_state": ["The learned potential PET-OMat, first guess at the structure, which DFT may not use (18 atoms): 11 s on 4 vCPUs (AMD EPYC).", "r²SCAN single point, 8 runs (18 atoms, spin-polarised): from 64 s to 2.0 min (both of those: 75 k-points, light settings) on 4 vCPUs (Intel Xeon), summing to 12 min.", "r²SCAN single point, 7 runs (spin-polarised): from 39 s (18 atoms, 196 k-points) to 6.3 min (72 atoms, 24 k-points, light settings) on 16 vCPUs (Intel Xeon), summing to 16 min.", "r²SCAN relaxation, 2 runs (spin-polarised): 91 s (18 atoms, 75 k-points, 6 steps) and 2.1 min (36 atoms, 45 k-points, 8 steps) on 16 vCPUs.", "r²SCAN single point with band energies, 3 runs (18 atoms, spin-polarised): from 32 s (75 k-points, bands at 13 k-points) to 70 s (192 k-points, bands at 73 k-points) on 16 vCPUs (Intel Xeon), summing to 2.7 min.", "r²SCAN+SOC single point with band energies, 2 runs (18 atoms, 75 k-points): 56 s (bands at 13 k-points) and 4.2 min (with a search for the band edges over many further k-points) on 16 vCPUs (AMD EPYC).", "Together these used 8.1 vCPU-hours."]}}